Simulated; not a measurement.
{"formula": "Ni5CoS8", "space_group": "F-43m", "property": "band gap", "method": {"name": "HSE06, without phonons or spin–orbit coupling", "program": "dft", "known_error": "In our tests HSE06 left no gap in two magnets that are measured to have one of about 1 eV or more."}, "notes": ["The calculation keeps the crystal's symmetry, so it could miss a gap that needs orbitals or charges to order, or atoms to pair.", "The remaining notes are on the crystal's structure and ground state.", "Without a U, r²SCAN can turn an insulating sulfide or selenide with moments into a metal, as r²SCAN did GaV₄S₈ in our tests, though most such metals had no gap in HSE06 either.", "r²SCAN can give a metal moments that are too large, or that the real one lacks, and can choose the wrong order."], "values": {"band_gap_eV": 0.0}, "structure": {"cell": {"a": 9.465}, "sites": [["Ni", "4a", 0, 0, 0], ["Ni", "16e", 0.6253, 0.6253, 0.6253], ["Co", "4c", 0.25, 0.25, 0.25], ["S", "16e", 0.383, 0.383, 0.383], ["S", "16e", 0.8669, 0.8669, 0.8669]], "relaxed_in": "r²SCAN", "starting_structure": "a calculated one from the Materials Project"}, "ground_state": {"method": "r²SCAN", "program": "dft", "energy_above_hull_meV_per_atom": 18, "band_gap_eV": 0.0, "magnetic_order": "ferrimagnetic"}, "notes_on_the_results": {"notes": ["It isn't counted as a half-metal in HSE06: the majority spin has a gap of 1.60 eV, but the Fermi level lies at or beyond its lower edge."]}, "run_times": {"this_property": ["HSE06 single point with band energies, 2 runs (14 atoms, 4×4×4 k-mesh, bands at 2 k-points, spin-polarised): 2.5 to 3.3 min each on 16 vCPUs.", "PBEsol+U single point, 6 runs (14 atoms, 16 k-points, spin-polarised): 6 to 21 s each on 4 vCPUs, summing to 76 s.", "PBEsol+U search for the lowest filling of the orbitals (14 atoms, 16 k-points, spin-polarised, light settings): 20 s on 4 vCPUs (AMD EPYC).", "PBEsol+U single point (14 atoms, 16 k-points, spin-polarised): 20 s on 4 vCPUs (AMD EPYC).", "Together these used 1.7 vCPU-hours."]}}